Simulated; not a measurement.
{"material": "Pm-3m VIr₃(111) on Pm-3m PdCu₃(111)", "family": "joints between two conductors", "design": {"substrate": "PdCu3", "film": "VIr3", "fit": 1}, "method": "One abrupt interface between two stoichiometric slabs in vacuum, at 0 K, with the film strained to the substrate. Indices are on the axes of each space group's standard setting. Each crystal was relaxed beforehand in r²SCAN+rVV10 in VASP. The learned potential PET-MAD ranked its faces and endings, and with D3 chose the arrangement, and but for magnetic metals and some other magnets set the film's thinning and inner displacements and each slab's far face, which DFT holds as they are. r²SCAN+rVV10 in our DFT code (PAW, 480 eV, dipole correction) relaxed up to 6 Å on each side of the interface, and the same atoms of each slab alone, for up to three pairs of endings. The values are those of the pair with the highest work of separation less the cost of its two cuts, which is the potential's less what the bare slabs gain in DFT.", "check_against_measurements": {"summary": "The works were compared with published values for 30 pairs. The 6 pairs of solid elements, whose values rest on estimated surface energies, were 0.27 J/m² off (root mean square), but the 24 of a metal on a carbide, nitride or boride, mostly measured as liquid drops and then raised by 28% (the median by which the solid metals' calculated surface energies exceed their liquids' measured surface tensions), were 1.3 J/m² too high on average, and their differences hardly beat predicting none (1.15 against 1.26 J/m²). The work functions of 41 faces, nearly all of elements, were 0.31 eV off, and 0.11 eV too low on average. Works between other compounds, and the distance, are unchecked. About a fifth of the library was added after this comparison: most of its magnets, ordered alloys and semimetals, every crystal of over 24 atoms, and those with Pr, Nd or a noble gas.", "properties": {"work of separation": {"bar": "missed, with an error in a change of 1.18 J/m², against a bar of 0.45 and 1.44 for predicting no change", "least_change_taken_as_resolved": "1.45 J/m²"}, "contact potential": {"bar": "missed, with an error in a change of 0.41 eV, against a bar of 0.30 and 0.82 for predicting no change", "least_change_taken_as_resolved": "0.45 eV"}}}, "warnings": ["Nothing tests how far the two crystals would react in time, or whether this interface could be grown. Other faces, endings or oxygen contents can give very different values."], "substrate": {"formula": "PdCu3", "space_group": "Pm-3m", "lattice_lengths_A": [3.665, 3.665, 3.665], "face": "(111)", "cells_in_the_ending": 1, "outer_planes_before_relaxing": "PdCu₃, PdCu₃ at 2.1 Å", "on_the_relaxed_bare_face": "each element's outermost atom lies at a depth of 0.0 Å for Pd and 0.1 Å for Cu", "bare_work_function_eV": 4.92}, "film": {"formula": "VIr3", "space_group": "Pm-3m", "lattice_lengths_A": [3.8, 3.8, 3.8], "face": "(111)", "cells_in_the_ending": 1, "outer_planes_before_relaxing": "VIr₃, VIr₃ at 2.2 Å", "on_the_relaxed_bare_face": "each element's outermost atom lies at a depth of 0.0 Å for Ir and 0.1 Å for V", "note": "The lattice lengths are the unstrained crystal's, and the bare levels the strained film's.", "bare_work_function_eV": 5.57}, "fit": "1 cell of VIr₃(111) on 1 of PdCu₃(111), with [01-1] along [10-1], in 23.3 Å² and 48 atoms; the film is strained by −3.5% and −3.5% in the plane and +1.3% along its normal", "values": {"work_of_separation_J_per_m2": 4.35, "shortest_distance_across_A": 2.63, "contact_potential_eV": 0.65}, "standard_errors": {}, "definitions": {"work_of_separation_J_per_m2": "The energy to part the interface into two relaxed slabs, with the film still strained.", "shortest_distance_across_A": "The shortest distance between an atom of the substrate and one of the film.", "contact_potential_eV": "The film's work function less the substrate's, on the bare faces that join."}, "search": ["the learned potential PET-MAD, with D3's dispersion, relaxed 32 placings, and has a work of separation of 4.84 J/m² for this one", "PdCu₃ ends, before relaxing and in one cell of its face, in PdCu₃, PdCu₃ at 2.1 Å", "VIr₃ ends, before relaxing and in one cell of its face, in VIr₃, VIr₃ at 2.2 Å"], "other_endings": [], "bonding": "shortest distance across 2.63 Å (Ir–Cu, the film's atom first); contacts within 1.17 times their covalent radii and 0.7 Å of both atoms' shortest: Ir–Cu 30.1 per nm² at 2.63–2.72 Å, V–Pd 4.3 per nm² at 2.69 Å, Ir–Pd 8.6 per nm² at 2.71–2.72 Å, V–Cu 8.6 per nm² at 2.72–2.73 Å", "structure": {"cell_A": [[5.183, 0.0, 0.0], [-2.592, 4.489, 0.0], [0.0, 0.0, 38.4]], "symbols": "Pd Cu Cu Cu Pd Cu Cu Cu Pd Cu Cu Cu Pd Cu Cu Cu Pd Cu Cu Cu Pd Cu Cu Cu V Ir Ir Ir V Ir Ir Ir V Ir Ir Ir V Ir Ir Ir V Ir Ir Ir V Ir Ir Ir", "substrate_atoms": 24, "positions_from_the_learned_potential_A": [[2.59, 1.5, 7.34], [-1.32, 3.76, 7.39], [-0.0, 1.47, 7.39], [1.32, 3.76, 7.39], [-0.0, 3.0, 9.46], [3.88, 0.76, 9.46], [2.59, 2.99, 9.46], [1.3, 0.76, 9.46], [0.0, 0.0, 11.54], [1.29, 2.25, 11.56], [-0.0, 4.49, 11.55], [-1.3, 2.25, 11.55], [2.59, 1.49, 13.64], [-1.3, 3.74, 13.65], [0.0, 1.5, 13.64], [1.3, 3.74, 13.64], [0.01, 3.0, 15.75], [3.88, 0.75, 15.73], [2.59, 2.98, 15.73], [1.29, 0.74, 15.72], [2.56, 4.47, 17.8], [1.3, 2.22, 17.85], [2.58, 0.01, 17.85], [3.87, 2.23, 17.83], [-1.27, 2.25, 31.0], [1.32, 2.23, 31.06], [0.04, 0.02, 31.06], [2.6, 0.02, 31.06], [1.32, 0.76, 28.99], [3.91, 0.75, 28.88], [0.03, 3.0, 28.88], [2.61, 3.01, 28.88], [1.32, 3.75, 26.61], [-1.27, 3.75, 26.67], [2.62, 1.51, 26.67], [0.02, 1.51, 26.67], [-1.27, 2.25, 24.52], [1.32, 2.26, 24.45], [0.03, 0.01, 24.44], [2.62, 0.01, 24.45], [1.31, 0.75, 22.13], [3.9, 0.76, 22.22], [0.01, 3.0, 22.25], [2.61, 3.0, 22.22], [1.31, 3.75, 20.09], [-1.27, 3.76, 20.03], [2.61, 1.51, 20.01], [0.03, 1.5, 20.03]], "relaxed_positions_A": [[2.59, 1.5, 7.34], [-1.32, 3.76, 7.39], [-0.0, 1.47, 7.39], [1.32, 3.76, 7.39], [-0.0, 3.0, 9.46], [3.88, 0.76, 9.46], [2.59, 2.99, 9.46], [1.3, 0.76, 9.46], [0.0, 0.0, 11.54], [1.29, 2.25, 11.56], [-0.0, 4.49, 11.55], [-1.3, 2.25, 11.55], [2.59, 1.49, 13.65], [-1.3, 3.74, 13.65], [-0.0, 1.49, 13.65], [1.29, 3.74, 13.66], [0.01, 2.99, 15.77], [3.89, 0.74, 15.75], [2.6, 2.98, 15.75], [1.29, 0.74, 15.74], [2.57, 4.47, 17.84], [1.31, 2.23, 17.87], [2.59, 0.01, 17.87], [3.87, 2.23, 17.84], [-1.25, 2.27, 31.06], [1.34, 2.25, 31.13], [0.06, 0.04, 31.12], [2.61, 0.03, 31.13], [1.33, 0.77, 29.06], [3.92, 0.77, 28.94], [0.04, 3.02, 28.95], [2.63, 3.02, 28.94], [1.34, 3.77, 26.68], [-1.26, 3.76, 26.73], [2.63, 1.52, 26.73], [0.04, 1.52, 26.73], [-1.26, 2.27, 24.55], [1.34, 2.27, 24.5], [0.04, 0.03, 24.49], [2.63, 0.03, 24.49], [1.34, 0.77, 22.15], [3.92, 0.77, 22.28], [0.04, 3.01, 22.3], [2.63, 3.01, 22.27], [1.33, 3.77, 20.12], [-1.25, 3.77, 20.08], [2.63, 1.51, 20.05], [0.05, 1.52, 20.08]], "largest_force_eV_per_A": 0.015}, "run_times": ["structure search with the learned potential PET-MAD and D3 (48 atoms): 73 s on 16 vCPUs (Intel Xeon).", "r²SCAN+rVV10 relaxation of a slab in our DFT code, 3 runs (24 to 48 atoms): 18 to 95 s each on 16 vCPUs (AMD EPYC).", "r²SCAN+rVV10 single point of a slab in our DFT code, 3 runs (24 to 48 atoms): 31 to 129 s each on 16 vCPUs (AMD EPYC)."]}